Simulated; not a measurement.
{"formula": "Cu2AsSe2S", "space_group": "Cmc2_1", "property": "electric field gradients and quadrupole couplings", "method": {"name": "r²SCAN", "program": "dft", "known_error": "In our tests on 74 crystals, 83 quadrupole couplings of various elements lay typically 10% from the measured ones, and within 25% four times in five, though small ones can be far off."}, "notes": ["The gradients are for atoms at rest. Vzz is the tensor's principal value of largest size. A coupling is the size of eQVzz/h, for the isotope's tabulated quadrupole moment Q (Stone, IAEA, INDC(NDS)-0833, 2021)."], "caution": "Some of these results are doubtful; see the notes after them.", "structure": {"cell": {"a": 11.201, "b": 7.502, "c": 6.293}, "sites": [["Cu", "8b", 0.1687, 0.1563, 0], ["As", "4a", 0, 0.31, 0.4935], ["Se", "8b", 0.1751, 0.148, 0.6234], ["S", "4a", 0, 0.2574, 0.1452]], "relaxed_in": "r²SCAN", "starting_structure": "a calculated one from the Alexandria database"}, "values": {"sites": {"Cu": {"Vzz_1e21_V_per_m2": -2.69, "asymmetry": 0.93, "Vzz_axis": "at 47° to its shortest bond (to S)", "isotope": "63Cu", "quadrupole_coupling_size_MHz": 14.3, "highest_NQR_line_MHz": 8.11}, "As": {"Vzz_1e21_V_per_m2": -14.6, "asymmetry": 0.09, "isotope": "75As", "quadrupole_coupling_size_MHz": 110, "highest_NQR_line_MHz": 55.1}, "Se": {"Vzz_1e21_V_per_m2": 28.0, "asymmetry": 0.35}, "S": {"Vzz_1e21_V_per_m2": 13.9, "asymmetry": 0.26, "isotope": "33S", "quadrupole_coupling_size_MHz": 23.3, "highest_NQR_line_MHz": 11.8}}}, "ground_state": {"method": "r²SCAN", "program": "dft", "energy_above_hull_meV_per_atom": 51, "magnetic_order": "none"}, "notes_on_the_results": {"notes": ["By Löwdin's projections, Cu's d orbitals hold 9.71 electrons, and dxy + dx²−y² − (dxz + dyz)/2 − dz² is −0.01, with z along the axis of Vzz. These counts move charge from anions to cations, so they compare only between sites with like neighbours, and to about 0.03 electron. A positive imbalance makes Vzz more positive, but uneven p orbitals, which aren't counted, often outweigh it.", "At As, Se and S, a coarser mesh of k-points may change the gradient by up to a quarter, or by 0.04 × 10²¹ V/m² where it is small.", "Where the asymmetry is near 1, Vzz's sign and axis say little."]}, "run_times": {"this_property": ["r²SCAN single point with electric field gradients, 2 runs (12 atoms): 18 s (360 k-points) and 35 s (672 k-points) on 16 vCPUs (AMD EPYC).", "r²SCAN single point (12 atoms, 360 k-points): 42 s on 16 vCPUs (AMD EPYC).", "Together these used 25 vCPU-minutes."]}}